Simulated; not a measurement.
{"formula": "CaAuZn3", "space_group": "Cmcm", "property": "Mössbauer parameters", "of": {"nucleus": "197Au"}, "method": {"name": "r²SCAN", "program": "dft", "known_error": "Those of linear gold(I) were 11 to 38% too small, and those of square-planar gold(III) up to 1.9 mm/s off, most of all where the measured one is near zero."}, "notes": ["Spin–orbit coupling is left out, which can move the gradients at and beside Au. In our tests it moved some heavy elements' by next to nothing, and Bi's in Bi₂Se₃ by over half.", "The line was fitted to shifts from −1.47 to +2.45 mm/s, so one outside that range may be further off."], "structure": {"cell": {"a": 5.807, "b": 11.418, "c": 5.789}, "sites": [["Ca", "4c", 0, 0.2519, 0.25], ["Au", "4c", 0, 0.6403, 0.25], ["Zn", "4c", 0, 0.8636, 0.25], ["Zn", "8e", 0.2417, 0, 0]], "relaxed_in": "r²SCAN", "starting_structure": "a calculated one from the Alexandria database"}, "values": {"sites": {"Au": {"isomer_shift_mm_per_s": null, "quadrupole_splitting_mm_per_s": -1.27, "Vzz_1e21_V_per_m2": -11.8, "asymmetry": 0.28, "Vzz_axis": "along b (towards a neighbouring Zn)"}}}, "ground_state": {"method": "r²SCAN", "program": "dft", "energy_above_hull_meV_per_atom": 38, "magnetic_order": "none"}, "notes_on_the_results": {"notes": ["The parameters are for atoms at rest. Velocities are for the γ ray of 77.3 keV. The splitting has the sign of eQVzz, for the ground level's tabulated quadrupole moment Q of +547 mb (Stone, IAEA, INDC(NDS)-0833, 2021).", "At Au the isomer shift comes out as +5.31 mm/s.", "By Löwdin's projections in the DFT code, Au's d orbitals hold 9.75 electrons, and dxy + dx²−y² − (dxz + dyz)/2 − dz² is 0.00, with z along the axis of Vzz. These counts move charge from anions to cations, so they compare only between sites with like neighbours, and to about 0.03 electron. A positive imbalance makes Vzz more positive, but uneven p orbitals, which aren't counted, often outweigh it.", "The isomer shift is against a source in Pt, from the density at the nucleus by a straight line that is fitted to the measured shifts of 12 sites. It misses those by nearly a fifth of their range, so the shift isn't given as a value."]}, "run_times": {"this_property": ["r²SCAN single point with electric field gradients (10 atoms, 2,000 k-points): 95 s on 4 vCPUs (Intel Xeon).", "r²SCAN single point with electric field gradients on a coarser k-mesh as a check (10 atoms, 972 k-points): 66 s on 4 vCPUs (Intel Xeon).", "r²SCAN single point (10 atoms, 432 k-points): 44 s on 4 vCPUs (Intel Xeon).", "Together these used 14 vCPU-minutes."]}}